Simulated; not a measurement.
{"formula": "Ba2CuAuN", "space_group": "P4/mmm", "property": "Mössbauer parameters", "of": {"nucleus": "197Au"}, "method": {"name": "r²SCAN+rVV10", "program": "dft", "known_error": "Those of linear gold(I) were 11 to 38% too small, and those of square-planar gold(III) up to 1.9 mm/s off, most of all where the measured one is near zero."}, "notes": ["Spin–orbit coupling is left out, which can move the gradients at and beside Au. In our tests it moved some heavy elements' by next to nothing, and Bi's in Bi₂Se₃ by over half.", "The line was fitted to shifts from −1.47 to +2.45 mm/s, so one outside that range may be further off."], "structure": {"cell": {"a": 5.673, "c": 3.709}, "sites": [["Ba", "2e", 0, 0.5, 0.5], ["Cu", "1a", 0, 0, 0], ["Au", "1c", 0.5, 0.5, 0], ["N", "1b", 0, 0, 0.5]], "relaxed_in": "r²SCAN+rVV10", "starting_structure": "a calculated one from the Alexandria database"}, "values": {"sites": {"Au": {"isomer_shift_mm_per_s": null, "quadrupole_splitting_mm_per_s": -0.75, "Vzz_1e21_V_per_m2": -7.08, "asymmetry": 0, "Vzz_axis": "along c (towards a neighbouring Au)"}}}, "ground_state": {"method": "r²SCAN+rVV10", "program": "dft", "energy_above_hull_meV_per_atom": 74, "magnetic_order": "none"}, "notes_on_the_results": {"notes": ["The parameters are for atoms at rest. Velocities are for the γ ray of 77.3 keV. The splitting has the sign of eQVzz, for the ground level's tabulated quadrupole moment Q of +547 mb (Stone, IAEA, INDC(NDS)-0833, 2021).", "At Au the isomer shift comes out as +8.02 mm/s.", "By Löwdin's projections in the DFT code, Au's d orbitals hold 9.72 electrons, and dxy + dx²−y² − (dxz + dyz)/2 − dz² is 0.00, with z along the axis of Vzz. These counts move charge from anions to cations, so they compare only between sites with like neighbours, and to about 0.03 electron. A positive imbalance makes Vzz more positive, but uneven p orbitals, which aren't counted, often outweigh it.", "The isomer shift is against a source in Pt, from the density at the nucleus by a straight line that is fitted to the measured shifts of 12 sites. It misses those by nearly a fifth of their range, so the shift isn't given as a value."]}, "run_times": {"this_property": ["r²SCAN+rVV10 single point with electric field gradients (5 atoms, 3,200 k-points): 17 s on 4 vCPUs (Intel Xeon).", "r²SCAN+rVV10 single point with electric field gradients on a coarser k-mesh as a check (5 atoms, 1,536 k-points): 20 s on 4 vCPUs (Intel Xeon).", "r²SCAN+rVV10 single point (5 atoms, 720 k-points): 41 s on 4 vCPUs (Intel Xeon).", "Together these used 5.2 vCPU-minutes."]}}